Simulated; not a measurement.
{"formula": "C12H7Cl3", "space_group": "Cc", "property": "relaxed structure and formation energy", "method": {"name": "r²SCAN+rVV10", "program": "dft", "known_error": "On molecular and organic crystals with hydrogen in our tests, none with a Hubbard U, it put 14 formation energies 0.1 eV per atom below their measured enthalpies, and made volumes 5% too small, on average. Its competing phases and elements may have used any of our builds. Put on one zero, their energies agreed within 0.13 meV per atom in nine of ten, but about one magnetic run in fifty ended in another state."}, "notes": ["A learned potential took the relaxation's first steps, and DFT finished it. No distortion of lower symmetry was looked for, except any that an order of spins or orbitals brings, so the crystal may be unstable against one.", "The hull is built from a list of measured and predicted phases of these elements, in the same method. Most of those were relaxed by a learned potential and then loosely by DFT, which in a few left the potential's cell as it was.", "The formation energy leaves out zero-point energy, which matters with so much hydrogen.", "The cohesive energy is relative to free atoms, and not to free molecules.", "An organic compound can lie far above the hull and still keep, since its bonds change only over high barriers.", "The groups are judged by their atoms' distances, and leave out bonds to metals.", "A label such as C1 counts that element's sites, in the structure's order.", "The formation energy is relative to graphite, H₂ molecules and Cl₂ molecules.", "Our list of phases has no other structure of this formula, so none was compared.", "In a crystal of molecules, the gap in r²SCAN+rVV10 was typically 35 to 45% narrower than by G₀W₀ in our tests."], "values": {"formation_energy_eV_per_atom": -0.041, "energy_above_hull_meV_per_atom": 190, "cohesive_energy_eV_per_atom": 5.17, "band_gap_eV": 3.33, "gap_is_direct": false, "least_direct_gap_eV": 3.65, "density_g_per_cm3": 1.68, "volume_Å3_per_atom": 11.59, "magnetic_order": "none", "covalent_groups_of_non_metals_per_formula_unit": {"C12H7Cl3": 1}, "dimensions_of_bonding": 0, "is_polar": true, "nearest_neighbours_Å": {"C–H": 1.08, "C–C": 1.38, "C–Cl": 1.73}, "neighbours": {"C1, C2, C8, C9, C10, C11 and C12": "1 H at 1.08 Å and 2 C at 1.38 to 1.40 Å (C–C–C 119 to 122°)", "C3, C4 and C5": "2 C at 1.38 to 1.41 Å (120 to 121° apart) and 1 Cl at 1.73 to 1.74 Å", "C6 and C7": "3 C at 1.40 to 1.48 Å", "H1, H2, H3, H4, H5, H6 and H7": "1 C at 1.08 Å", "Cl1, Cl2 and Cl3": "1 C at 1.73 to 1.74 Å"}, "lowest_mixture_of_other_formulas": [{"formula": "C", "share_of_atoms": 0.5}, {"formula": "HCl", "space_group": "Cmc2_1", "share_of_atoms": 0.273, "formation_energy_eV_per_atom": -0.632, "structure_is_from": "the Materials Project"}, {"formula": "CH4", "space_group": "I-43m", "share_of_atoms": 0.227, "formation_energy_eV_per_atom": -0.258, "structure_is_from": "the Materials Project"}], "energy_above_that_mixture_meV_per_atom": 190}, "measured": ["Measured at 173 K: a = 3.901 Å, b = 17.398 Å, c = 15.749 Å and β = 94.51° (Lehmler et al., Acta Crystallographica E, 2001; COD 2200200). The relaxed volume is 4.3% smaller. In the measured cell, the relaxed fractional coordinates put every atom but H within 0.06 Å of its measured place, and every H within 0.18 Å. A measured place of H is often rough, above all where it was found with X-rays, which hardly see H and put it too near the atom that it is bonded to.", "Measured: volume 12.11 Å³/atom (173 K, diffraction)."], "structure": {"cell": {"a": 3.788, "b": 17.282, "c": 15.627, "beta": 94.41}, "sites": [["C", "4a", 0, 0.0005, 0], ["C", "4a", 0.047, 0.0589, 0.0607], ["C", "4a", 0.105, 0.0139, 0.9183], ["C", "4a", 0.1321, 0.2665, 0.1016], ["C", "4a", 0.1683, 0.3158, 0.1726], ["C", "4a", 0.1913, 0.1306, 0.0407], ["C", "4a", 0.2423, 0.189, 0.1097], ["C", "4a", 0.2569, 0.0836, 0.8968], ["C", "4a", 0.2959, 0.142, 0.9578], ["C", "4a", 0.3191, 0.29, 0.2512], ["C", "4a", 0.3975, 0.1649, 0.1894], ["C", "4a", 0.4377, 0.2144, 0.2592], ["H", "4a", 0.0602, 0.3061, 0.8199], ["H", "4a", 0.3448, 0.0915, 0.8331], ["H", "4a", 0.3441, 0.3295, 0.3051], ["H", "4a", 0.3819, 0.4459, 0.0158], ["H", "4a", 0.4182, 0.1961, 0.9413], ["H", "4a", 0.4878, 0.1055, 0.1961], ["H", "4a", 0.4648, 0.4513, 0.6247], ["Cl", "4a", 0.0184, 0.4103, 0.1653], ["Cl", "4a", 0.047, 0.0583, 0.3412], ["Cl", "4a", 0.4367, 0.1979, 0.5059]], "relaxed_in": "r²SCAN+rVV10", "before_relaxation": {"source": "a measured one from the Crystallography Open Database", "space_group": "Cc", "cell": {"a": 3.901, "b": 17.398, "c": 15.749, "beta": 94.51}, "sites": [["C", "4a", 0, 0.0012, 0], ["C", "4a", 0.0463, 0.0585, 0.0605], ["C", "4a", 0.1058, 0.0142, 0.9197], ["C", "4a", 0.1356, 0.2641, 0.1033], ["C", "4a", 0.1743, 0.3138, 0.1728], ["C", "4a", 0.1929, 0.129, 0.042], ["C", "4a", 0.2449, 0.1878, 0.1111], ["C", "4a", 0.259, 0.0825, 0.8993], ["C", "4a", 0.3003, 0.1403, 0.9601], ["C", "4a", 0.3262, 0.2888, 0.2503], ["C", "4a", 0.3986, 0.1641, 0.1895], ["C", "4a", 0.4426, 0.2135, 0.2584], ["H", "4a", 0.0517, 0.3041, 0.8108], ["H", "4a", 0.3356, 0.0899, 0.844], ["H", "4a", 0.3506, 0.3228, 0.2976], ["H", "4a", 0.3972, 0.4537, 0.0134], ["H", "4a", 0.4021, 0.1878, 0.946], ["H", "4a", 0.4756, 0.1125, 0.1959], ["H", "4a", 0.4765, 0.4503, 0.6161], ["Cl", "4a", 0.0261, 0.4076, 0.1653], ["Cl", "4a", 0.0492, 0.0572, 0.3425], ["Cl", "4a", 0.4395, 0.201, 0.5079]]}}, "notes_on_the_results": {"notes": ["The strongest bonds, judged by their lengths, form separate C₁₂H₇Cl₃ groups, and the shortest contact between those is H–H at 2.35 Å. Between atoms other than H it is C–Cl at 3.36 Å.", "No moments survive from a start with parallel spins.", "The band gap is indirect, from Γ to a point near k = (0.51, 0, 0.09). The least direct gap lies at the zone-boundary point k = (0, 1, 0). Here k is in the reciprocal axes of the conventional cell."]}, "run_times": {"relaxation_and_ground_state": ["The learned potential PET-MAD, first guess at the structure, which DFT may not use (44 atoms): 31 s on 4 vCPUs (AMD EPYC).", "r²SCAN+rVV10 single point (44 atoms, 20 k-points, spin-polarised): 16 s on 16 vCPUs (Intel Xeon).", "r²SCAN+rVV10 relaxation, 3 runs (44 atoms): from 11 s (20 k-points, 2 steps) to 35 s (20 k-points, 11 steps) on 16 vCPUs (Intel Xeon), summing to 74 s.", "r²SCAN+rVV10 single point with band energies, 2 runs (44 atoms, 20 k-points): 16 s (bands at 21 k-points) and 30 s (bands at 68 k-points) on 16 vCPUs (Intel Xeon).", "Together these used 38 vCPU-minutes."]}}